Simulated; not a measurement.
{"formula": "V4Ni2N", "space_group": "Fd-3m", "property": "magnetic ground state among collinear orders", "method": {"name": "r²SCAN", "program": "dft", "known_error": "On metals of V to Ni other than oxides and halides in our tests, it told rightly whether a magnet has a net moment or is an antiferromagnet in 82 of 96, made strong magnets' net moments 14% too large on average, and gave moments to 13 of 22 that have no magnetic order. Its competing phases and elements may have used any of our builds. Put on one zero, their energies agreed within 0.13 meV per atom in nine of ten, but about one magnetic run in fifty ended in another state."}, "notes": ["The moments are spins alone, and a site's is that within a sphere whose radius is about 0.4 of its atom's shortest bond.", "A label such as V1 counts that element's sites, in the structure's order.", "Plain r²SCAN's moments in the antiferromagnetic metals that we tested were about right where the measured ones are large, but 1 to 2 μB too high where those are about 2 μB or less. Plain r²SCAN also gives moments, small or large, to many metals that have no magnetic order."], "caution": "Some of these results are doubtful; see the notes after them.", "structure": {"origin_choice": 2, "cell": {"a": 10.782}, "sites": [["V", "16c", 0, 0, 0], ["V", "48f", 0.4435, 0.125, 0.125], ["Ni", "32e", 0.2067, 0.2067, 0.2067], ["N", "16d", 0.5, 0.5, 0.5]], "relaxed_in": "r²SCAN", "starting_structure": "a calculated one from the Materials Project"}, "values": {"magnetic_order": "antiferromagnetic", "kind_of_order_is_decided_in_this_method": true, "net_moment_μB_per_formula_unit": 0.0, "site_moments_μB": {"V1": [0.12, -0.12], "V2": {"from": -0.61, "to": 0.61}, "Ni": [0.1, -0.1, 0.01, -0.01]}, "list_of_orders": [{"order": "the ground state's order (spins opposed in 2/3 of the V2–V2 pairs at 2.75 Å, 1/3 at 2.89 Å, 1/6 at 3.89 Å and 2/3 at 3.99 Å)", "energy_meV_per_magnetic_atom": -4.5}, {"order": "spins opposed in 2/3 of the V2–V2 pairs at 2.75 Å, 1/3 at 2.89 Å, none at 3.89 Å and all at 3.99 Å", "energy_meV_per_magnetic_atom": -3.8}, {"order": "spins opposed in all of the V2–V2 pairs at 2.75 Å, none at 2.89 Å, none at 3.89 Å and all at 3.99 Å (0.4 μB on only 2/3 of the V)", "energy_meV_per_magnetic_atom": -3.8}, {"order": "no moments", "energy_meV_per_magnetic_atom": 0}]}, "ground_state": {"method": "r²SCAN", "program": "dft", "energy_above_hull_meV_per_atom": 0}, "notes_on_the_results": {"notes": ["By their coarse meshes of k-points, the list's energies can be several meV off.", "Spins are opposed in all of the V2–V2 pairs at 2.77 Å and in half at 2.89 Å. The pairs that N bridges at over 140° are V–N–V at 4.00 Å (180°), 2/3 opposed. DFT often gives a metal weak moments that the real one lacks, so this one's may not be real.", "This is the lowest state found from 12 collinear starts. The list's distances and energies, per magnetic atom, are from rougher runs with fewer k-points, on the structure relaxed from parallel spins. With the full k-points, and relaxed only where that promised a gain, this state lies 8.5 meV per magnetic atom below the state whose large V spins are parallel. The atoms that count as magnetic here are 3/8 of the V.", "In its magnetic order, a distortion shifts atoms by up to 0.05 Å, which is averaged out in the structure that is given."]}}